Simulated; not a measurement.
{"material": "amorphous Zr₆₀B₄₀", "family": "amorphous metals", "design": {"base": "Zr", "second": "B", "second_percent": 40, "third": null, "third_percent": 0, "fourth": null, "fourth_percent": 0}, "nominal_atomic_percent": {"B": 40.0, "Zr": 60.0}, "method": "One cell of this glass, which learned potentials quenched from the melt and DFT then relaxed. One cell's values scatter about the glass's. So fast a quench leaves more disorder than a real glass has, and the composition may really crystallise or unmix. VASP then calculated the cells in r²SCAN at one k-point, without spin. A cell counts as relaxed if no force is over 0.15 eV/Å. A learned potential proposes how the ions follow a strain, and directions in which it slides are pinned. That can leave one cell's modulus a fifth too high. The moduli are Voigt's averages, an upper bound. Neighbours are counted within the mean of their solid-angle shells (but within 0.4 Å of the sum of their covalent radii for a pair of B or P with B, Si, P or Ge), and their means are over the atoms. The mean bond length averages each kind of bond's median. The formation energy is from the elements' crystals and molecules, whose runs had their own cutoff and k-meshes, with no correction.", "check_against_measurements": {"summary": "Against measurements on amorphous metals, this method's mean error, and its root-mean-square error in a change, were: density 3% high and 9% (31 cases); Young's modulus 9% low and 17% (58 cases, and 2 with no value). Over amorphous materials of all sorts, they were 1% high and 2% for 50 bond lengths, and 1% high and 13% for 53 coordination numbers. No formation energy or thermal conductivity was compared. Magnetisations were compared almost only for alloys rich in Fe, Co and Ni. The spins start parallel, so a dilute alloy can keep a moment here and really be no ferromagnet, as Co₄₅Y₅₅ did, with 0.12 T.", "properties": {"density": {"bar": "missed, with an error in a change of 9%, against a bar of 5.5% and 80% for predicting no change", "least_change_taken_as_resolved": "10%"}, "Young's modulus": {"bar": "missed, with an error in a change of 17% (20% among films), against a bar of 11% and 81% for predicting no change", "least_change_taken_as_resolved": "22%"}}}, "caution": "Some of these results are doubtful; see the notes after them.", "atoms_in_the_cell": {"B": 40, "Zr": 60}, "density_g_per_cm3": 6.024, "mean_coordination": 11.08, "mean_bond_length_angstrom": 2.808, "formation_energy_ev_per_atom": -0.314, "failures": ["It gave no elastic constants. The learned potential, which proposes the ions' moves, kept sliding into other minima."], "structure_from_the_learned_potential": {"cubic_cell_side_angstrom": 11.77, "positions_angstrom": {"B": [[0.783, 10.888, 8.384], [6.154, 2.944, 0.178], [0.034, 4.676, 6.4], [1.775, 7.998, 8.944], [11.173, 8.387, 0.024], [9.464, 10.251, 3.953], [7.773, 7.28, 9.696], [7.9, 5.687, 3.633], [5.28, 1.016, 6.714], [0.188, 7.839, 7.852], [7.8, 11.769, 8.328], [0.925, 9.303, 4.457], [0.655, 0.007, 6.875], [8.568, 10.195, 8.061], [1.168, 1.753, 4.214], [5.011, 11.54, 9.563], [11.331, 2.785, 10.464], [9.251, 6.476, 9.888], [11.221, 4.266, 9.562], [9.97, 9.563, 0.317], [11.394, 6.899, 0.776], [2.506, 3.391, 0.628], [0.958, 0.892, 2.73], [2.469, 6.579, 9.712], [5.449, 3.098, 1.787], [6.311, 3.34, 8.814], [5.575, 6.508, 7.574], [3.732, 6.797, 1.483], [4.018, 8.498, 1.475], [6.276, 6.792, 9.074], [5.449, 3.236, 10.345], [2.225, 11.553, 7.659], [1.121, 3.541, 7.141], [2.685, 3.563, 7.729], [6.715, 5.903, 4.812], [9.703, 4.966, 9.505], [4.308, 0.106, 2.092], [0.479, 9.249, 8.823], [6.069, 0.202, 8.14], [10.807, 1.122, 10.448]], "Zr": [[7.418, 8.053, 7.177], [2.729, 11.181, 4.234], [6.615, 0.962, 1.642], [2.576, 1.565, 6.13], [6.915, 3.446, 4.042], [4.774, 7.271, 5.57], [8.709, 0.892, 4.018], [7.381, 4.829, 10.473], [7.475, 10.776, 6.011], [9.192, 2.176, 0.38], [11.13, 2.28, 6.144], [7.379, 5.08, 7.364], [2.594, 7.867, 3.371], [1.455, 5.279, 1.698], [5.416, 7.412, 11.327], [0.843, 1.767, 0.396], [11.73, 6.692, 10.086], [8.803, 11.247, 10.807], [2.234, 10.738, 1.534], [7.397, 2.014, 6.903], [10.203, 0.049, 8.048], [9.398, 2.711, 9.051], [2.829, 10.53, 9.736], [8.858, 7.41, 0.346], [3.074, 2.286, 2.715], [4.199, 1.794, 8.633], [9.5, 4.646, 5.118], [8.565, 7.847, 4.384], [4.856, 3.846, 6.302], [5.442, 0.987, 4.407], [0.929, 1.549, 8.841], [6.807, 1.314, 10.2], [5.19, 10.39, 0.193], [10.451, 4.648, 0.074], [4.417, 4.731, 0.342], [4.493, 5.048, 9.034], [4.353, 4.989, 3.349], [4.157, 8.069, 8.622], [0.159, 7.023, 5.147], [10.509, 11.706, 1.716], [11.205, 8.83, 2.488], [5.175, 9.907, 3.329], [2.126, 7.952, 11.763], [4.008, 1.547, 11.645], [8.023, 9.939, 2.028], [0.05, 10.59, 10.874], [6.06, 7.194, 2.572], [11.111, 2.779, 3.001], [11.572, 11.476, 4.51], [6.618, 9.737, 9.372], [10.505, 9.401, 6.351], [7.526, 4.522, 1.567], [4.493, 10.602, 6.936], [1.64, 4.248, 4.754], [1.862, 9.281, 6.715], [1.882, 5.95, 7.466], [10.267, 6.099, 7.539], [1.769, 4.164, 10.227], [10.276, 5.88, 2.744], [9.804, 8.765, 9.435]]}}, "structure_relaxed_by_dft": {"cubic_cell_side_angstrom": 11.764, "positions_angstrom": {"B": [[0.936, 11.026, 8.311], [6.157, 2.907, 0.312], [0.107, 4.789, 6.319], [1.763, 8.088, 8.875], [11.176, 8.336, 11.728], [9.516, 10.223, 3.727], [7.767, 7.161, 9.716], [7.819, 5.711, 3.712], [4.857, 1.487, 6.441], [0.253, 7.893, 7.816], [7.936, 11.709, 8.389], [0.97, 9.37, 4.425], [0.766, 0.205, 6.848], [8.609, 10.095, 8.081], [1.085, 1.815, 4.198], [5.006, 11.226, 9.395], [11.258, 2.691, 10.466], [9.216, 6.289, 9.844], [11.189, 4.05, 9.43], [10.021, 9.552, 0.215], [11.406, 6.851, 0.745], [2.417, 3.415, 0.607], [0.876, 0.886, 2.762], [2.516, 6.651, 9.63], [5.518, 3.138, 2.013], [6.285, 3.222, 8.897], [5.529, 6.419, 7.541], [3.741, 6.775, 1.542], [4.047, 8.476, 1.485], [6.244, 6.834, 9.068], [5.433, 3.179, 10.452], [2.355, 11.728, 7.618], [1.143, 3.736, 7.206], [2.687, 3.606, 7.909], [6.56, 5.787, 4.846], [9.667, 4.794, 9.392], [4.227, 0.097, 2.104], [0.381, 9.429, 8.606], [6.247, 11.675, 8.345], [10.793, 1.037, 10.448]], "Zr": [[7.408, 7.961, 7.108], [2.719, 11.275, 4.275], [6.537, 0.885, 1.693], [2.508, 1.822, 6.123], [7.13, 3.43, 4.114], [4.709, 7.435, 5.595], [8.666, 0.742, 3.968], [7.369, 4.697, 10.582], [7.658, 10.666, 5.998], [9.091, 2.164, 0.488], [11.02, 2.438, 6.242], [7.53, 5.027, 7.657], [2.627, 7.891, 3.388], [1.425, 5.335, 1.669], [5.538, 7.31, 11.416], [0.779, 1.741, 0.421], [0.01, 6.629, 10.06], [8.903, 11.268, 10.686], [2.168, 10.671, 1.61], [7.136, 1.828, 6.977], [10.342, 11.662, 7.928], [9.306, 2.488, 9.093], [2.783, 10.632, 9.749], [8.842, 7.39, 0.246], [2.95, 2.311, 2.681], [4.19, 1.771, 8.651], [9.545, 4.847, 5.174], [8.602, 7.884, 4.255], [4.94, 3.987, 6.33], [5.381, 1.169, 4.279], [0.955, 1.656, 8.849], [6.649, 1.148, 10.361], [5.064, 10.31, 0.217], [10.458, 4.615, 0.007], [4.401, 4.648, 0.446], [4.506, 5.05, 9.145], [4.356, 4.997, 3.442], [4.209, 8.208, 8.632], [0.159, 7.046, 5.119], [10.552, 11.673, 1.712], [11.232, 8.825, 2.442], [5.215, 9.976, 3.351], [2.197, 7.933, 11.742], [3.891, 1.521, 11.694], [8.04, 9.902, 1.778], [0.145, 10.533, 10.828], [5.996, 7.242, 2.701], [10.95, 2.733, 2.996], [11.53, 11.503, 4.61], [6.776, 9.492, 9.525], [10.457, 9.249, 6.271], [7.423, 4.671, 1.595], [4.611, 10.898, 6.857], [1.505, 4.271, 4.582], [1.891, 9.409, 6.675], [2.06, 6.034, 7.323], [10.369, 6.088, 7.554], [1.75, 4.238, 10.199], [10.243, 5.843, 2.674], [9.873, 8.639, 9.367]]}}, "notes_on_the_results": {"known_limit": "This method's moduli of metallic glasses are probably too high for r²SCAN, because DFT's stresses are taken along the ions' moves that a learned potential proposes. "}, "run_times": ["melt and quench on the learned potential PET-MAD-S 1.6 (with VASP's single points, to correct its pressure), 6 runs (100 atoms): 5,492 to 6,122 s each on 4 vCPUs (AMD EPYC).", "r²SCAN relaxation in VASP, 6 runs (100 atoms): 1,348 to 6,437 s each on 16 vCPUs (AMD EPYC).", "r²SCAN elastic constants in VASP, 4 runs (100 atoms): 1,780 to 2,392 s each on 16 vCPUs (AMD EPYC).", "r²SCAN elastic constants in VASP, with no result, 2 runs: 465 to 504 s each on 16 vCPUs (AMD EPYC)."]}